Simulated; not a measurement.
{"formula": "Mg2GaCr3S8", "space_group": "R-3m", "property": "band gap", "method": {"name": "HSE06, without phonons or spin–orbit coupling", "program": "dft", "known_error": "In our tests on 44 magnetic insulators of 3d metals, HSE06 missed the measured gap, mostly an edge of absorption, by 0.7 eV on average, and was usually too wide."}, "notes": ["Whether the gap is direct is judged in the zone of the magnetic cell, which is twice as large as the crystal's primitive cell and folds its bands.", "HSE06 can open a false gap in a magnetic chalcogenide, pnictide or intermetallic compound of V, Cr, Fe, Co or Ni that is really a metal, or make a real gap far too wide: in one of our tests three times the measured one.", "The remaining notes are on the crystal's structure and ground state.", "r²SCAN can choose the wrong magnetic order, or give one to a crystal that really has none."], "structure": {"cell": {"a": 7.217, "c": 17.694}, "sites": [["Mg", "6c", 0, 0, 0.3756], ["Ga", "3a", 0, 0, 0], ["Cr", "9d", 0.5, 0, 0.5], ["S", "6c", 0, 0, 0.2378], ["S", "18h", 0.151, 0.849, 0.0887]], "relaxed_in": "r²SCAN", "starting_structure": "a calculated one from the Materials Project"}, "values": {"band_gap_eV": 2.38, "gap_type": "direct", "least_direct_gap_eV": 2.38}, "ground_state": {"method": "r²SCAN", "program": "dft", "energy_above_hull_meV_per_atom": 28, "band_gap_eV": 1.84, "magnetic_order": "antiferromagnetic"}, "run_times": {"this_property": ["HSE06 single point with band energies (28 atoms, 16 k-points, bands at 5 k-points, spin-polarised): 85 s on 16 vCPUs (AMD EPYC)."]}}